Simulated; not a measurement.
{"formula": "K4NaMg3F12", "space_group": "Im-3m", "property": "relaxed structure and formation energy", "method": {"name": "r²SCAN", "program": "dft", "known_error": "On oxides and halides in our tests, it missed measured formation enthalpies by 0.07 eV per atom and volumes by 1% on average. Its competing phases and elements may have used any of our builds. Put on one zero, their energies agreed within 0.13 meV per atom in nine of ten, but about one magnetic run in fifty ended in another state."}, "notes": ["A learned potential took the relaxation's first steps, and DFT finished it. No distortion of lower symmetry was looked for, except any that an order of spins or orbitals brings, so the crystal may be unstable against one.", "The hull is built from a list of measured and predicted phases of these elements, in the same method. Most of those were relaxed by a learned potential and then loosely by DFT, which in a few left the potential's cell as it was.", "The states at the Fermi level are averaged over about 0.1 eV.", "A label such as F1 counts that element's sites, in the structure's order.", "The formation energy is relative to bcc K, bcc Na, hcp Mg and F₂ molecules.", "Our list of phases has no other structure of this formula, so none was compared.", "Without a U, r²SCAN can turn an insulating oxide or halide with moments into a metal.", "r²SCAN can give a metal moments that are too large, or that the real one lacks, and can choose the wrong order."], "caution": "Some of these results are doubtful; see the notes after them.", "structure": {"cell": {"a": 8.124}, "sites": [["K", "8c", 0.25, 0.25, 0.25], ["Na", "2a", 0, 0, 0], ["Mg", "6b", 0, 0.5, 0.5], ["F", "12d", 0.25, 0, 0.5], ["F", "12e", 0.2658, 0, 0]], "relaxed_in": "r²SCAN", "before_relaxation": {"source": "a calculated one from the Alexandria database", "space_group": "Im-3m", "cell": {"a": 8.283}, "sites": [["K", "8c", 0.25, 0.25, 0.25], ["Na", "2a", 0, 0, 0], ["Mg", "6b", 0, 0.5, 0.5], ["F", "12d", 0.25, 0, 0.5], ["F", "12e", 0.267, 0, 0]]}}, "values": {"formation_energy_eV_per_atom": -3.246, "energy_above_hull_meV_per_atom": 40, "cohesive_energy_eV_per_atom": 4.25, "band_gap_eV": 0.0, "states_at_fermi_level_per_eV_per_atom": 0.54, "unenhanced_sommerfeld_coefficient_mJ_per_K2_per_mol_of_atoms": 1.26, "density_g_per_cm3": 2.97, "volume_Å3_per_atom": 13.41, "magnetic_order": "ferromagnetic", "kind_of_order_is_decided_in_this_method": false, "net_moment_μB_per_formula_unit": 1.0, "dimensions_of_bonding": 3, "is_polar": false, "nearest_neighbours_Å": {"Mg–F": 1.9, "Na–F": 2.16, "K–F": 2.87}, "neighbours": {"K": "12 F (6 at 2.87 and 6 at 2.88 Å) [KF₁₂ cuboctahedron]", "Na": "6 F at 2.16 Å [NaF₆ octahedron]", "Mg": "6 F (2 at 1.90 and 4 at 2.03 Å) [MgF₆ octahedron]", "F1": "2 Mg at 2.03 Å (180° apart) and 4 K at 2.87 Å", "F2": "1 Mg at 1.90 Å, 1 Na at 2.16 Å and 4 K at 2.88 Å"}, "shortest_distances_of_other_pairs_Å": {"K–Na": 3.52, "K–Mg": 3.52}, "lowest_mixture_of_other_formulas": [{"formula": "KMgF3", "space_group": "Pm-3m", "share_of_atoms": 0.75, "formation_energy_eV_per_atom": -3.577, "structure_is_from": "the Materials Project"}, {"formula": "KF2", "space_group": "I4/mmm", "share_of_atoms": 0.15, "formation_energy_eV_per_atom": -2.048, "structure_is_from": "our own calculations"}, {"formula": "NaF", "space_group": "Fm-3m", "share_of_atoms": 0.1, "formation_energy_eV_per_atom": -2.951, "structure_is_from": "the Materials Project"}], "energy_above_that_mixture_meV_per_atom": 40}, "notes_on_the_results": {"notes": ["Through its 6 F, Na shares corners with 6 Mg. Through its 6 F, Mg shares corners with 2 Na and 4 Mg (Mg–F–Mg 180°). That count leaves out K.", "The magnetic order is undecided, since the lowest states are too close to rank with confidence.", "Its Fermi level lies less than 0.1 eV below a gap of about 8.1 eV, with 1 hole between them for every 20 atoms. A functional without exact exchange, or a high symmetry, can spread out a carrier that the real crystal traps."]}, "run_times": {"relaxation_and_ground_state": ["The learned potential PET-MAD, first guess at the structure, which DFT may not use (20 atoms): 15 s on 4 vCPUs (AMD EPYC).", "r²SCAN single point, 9 runs (20 atoms): from 8 s (5×5×5 k-mesh, light settings) to 21 s (5×5×5 k-mesh, spin-polarised, light settings) on 4 vCPUs (Intel Xeon), summing to 2.1 min.", "r²SCAN single point, 3 runs (spin-polarised): from 6 s (40 atoms, 54 k-points, light settings) to 36 s (20 atoms, 5×5×5 k-mesh, light settings) on 16 vCPUs (Intel Xeon), summing to 49 s.", "r²SCAN relaxation (20 atoms, 6×6×6 k-mesh, spin-polarised, 4 steps): 12 s on 16 vCPUs (Intel Xeon).", "r²SCAN single point with band energies, 2 runs (20 atoms, 7×7×7 k-mesh, spin-polarised): 7 s (bands at 4 k-points) and 12 s (bands at 50 k-points) on 16 vCPUs (Intel Xeon).", "Together these used 31 vCPU-minutes."]}}